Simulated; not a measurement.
{"formula": "K3NaOs2O9", "space_group": "P6_3/mmc", "property": "orbital make-up of the electronic states", "method": {"name": "r²SCAN, with Löwdin's projections of the states", "program": "our DFT code", "known_error": "In our tests on 61 crystals, our DFT code and VASP agreed within 0.05 eV on a centre and 1 point on a share nine times in ten, but another choice of orbitals often changes a share by 10 to 60% of itself, and typically moves a centre by 0.1 eV, or by 0.3 for an early metal's d and 0.7 for a metal's p."}, "notes": ["Our DFT code projects the states on free atoms' orbitals, made orthogonal by Löwdin's method, and our own script averages over energy, so counts and shares are approximate.", "A shell's centre is the mean energy of the middle 80% of its filled states, over all its element's atoms, and its marks are the means around their 10% and 90% points. Its count includes its share of the bonds, so a formally empty shell has one too.", "What a shell has below the lowest energy that is counted, as in the 2s bands of N, O and F, is left out, so its count can be short.", "Energies are from the Fermi level, and states are counted down to −12 eV, or −17 for K 3p. A shell may have gaps between its marks, so its centre is a mean and needn't be a level. Weight in a distant band can pull a mark far out, and the centre too.", "Densities of states are of both spins, and are converged to about 5%, except beside narrow peaks and in dips. Those at the Fermi level are averaged over about 0.1 eV, so beside a steep edge they take in its tail.", "The empty d shell of K isn't projected on, though those of Ca, Sr and Ba are. So the other atoms' figures take in part of that weight, and can read up to about a fifth higher than they would beside one of those three.", "The rest of the states lies in shells that aren't named, such as most elements' outer s, or in no orbital, as between the atoms. Most metals' empty p shells aren't projected on, so their neighbours' counts and shares take in part of that weight.", "These states are calculated without spin–orbit coupling, which would split Os 5d.", "The remaining notes are on the crystal's structure and ground state.", "Without a U, r²SCAN can turn an insulating oxide or halide with moments into a metal.", "The magnetic orders were compared without spin–orbit coupling, which is strong on Os, and can change which is lowest.", "r²SCAN can give a metal moments that are too large, or that the real one lacks, and can choose the wrong order."], "caution": "The crystal's structure or ground state is in some doubt; see the notes after the results.", "structure": {"cell": {"a": 5.971, "c": 14.316}, "sites": [["K", "2b", 0, 0, 0.25], ["K", "4f", "1/3", "2/3", 0.1061], ["Na", "2a", 0, 0, 0], ["Os", "4f", "1/3", "2/3", 0.6496], ["O", "6h", 0.531, 0.062, 0.25], ["O", "12k", 0.1814, 0.3628, 0.5912]], "relaxed_in": "r²SCAN", "starting_structure": "a measured one from the Crystallography Open Database"}, "values": {"filled_shells": {"K 3p": {"electrons_per_atom": 6.0, "centre_eV": -13.37, "lower_mark_eV": -13.5, "upper_mark_eV": -13.1}, "Os 5d": {"electrons_per_atom": 4.8, "centre_eV": -6.76, "lower_mark_eV": -7.7, "upper_mark_eV": -2.6}, "O 2p": {"electrons_per_atom": 4.8, "centre_eV": -4.1, "lower_mark_eV": -7.2, "upper_mark_eV": -2.0}}, "states_at_the_fermi_level_per_eV_per_atom": 0.13, "mean_states_per_eV_per_atom_in_ranges_from_the_fermi_level": {"−1.5 to 0 eV": 0.09, "−0.3 to 0 eV": 0.4, "0 to 0.3 eV": 0.25, "0 to 1.5 eV": 0.44}, "shares_at_the_fermi_level_percent": {"O 2p": 48, "Os 5d": 48, "the rest": 4}, "states_at_the_fermi_level_per_eV_per_atom_of_its_element": {"Os 5d": 0.47, "O 2p": 0.1}}, "ground_state": {"method": "r²SCAN", "program": "our DFT code", "energy_above_hull_meV_per_atom": 0, "magnetic_order": "antiferromagnetic", "kind_of_order_is_decided_in_this_method": false}, "notes_on_the_results": {"notes": ["Within 1.5 eV of the Fermi level the density of states, per eV and atom and averaged over about 0.1 eV, is highest (0.77) at +0.75 eV. It stays above half of that from +0.33 to +0.88 eV. Unaveraged, it is under 0.002, as in a gap or a very light band, from about −1.48 to −0.32 eV.", "The remaining notes are on the crystal's structure and ground state.", "The magnetic order is undecided, since the lowest states are too close to rank with confidence.", "In its magnetic order, a distortion strains the crystal by up to 0.5% and shifts atoms by up to 0.09 Å, which is averaged out in the structure that is given.", "Spin–orbit coupling takes the ground state's density of states at the Fermi level from 0.13 to 0.21 per eV per atom."]}, "run_times": {"this_property": ["Our DFT code, r²SCAN single point with density of states (60 atoms, 72 k-points, 385-point k-mesh for the density of states, spin-polarised): 12 min on 16 vCPUs (AMD EPYC)."]}}